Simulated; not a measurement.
{"formula": "Ta2Ru5SnB2", "space_group": "P4/mbm", "property": "Bader charges", "method": {"name": "r²SCAN, with Bader's analysis of the density", "program": "our DFT code", "known_error": "In our tests on over 100 crystals, our DFT code's and VASP's mean charges of an element differed by 0.01 e in the median, and by about 0.3 e at most, in perchlorates, where our DFT code's match a calculation with all the electrons."}, "notes": ["Sites are numbered by element in the order of the structure's list, and are given only where an element's atoms differ by 0.05 e or more.", "A Bader charge is not an oxidation state: in a salt it's usually smaller, and in an alloy it also counts how the atoms share the space.", "Our own script averages the atoms' charges, and gives any maximum of the density on a bond between two like atoms of a non-metal or metalloid to those atoms.", "Electrons between the atoms, as in an electride, count as an atom's unless the density has a maximum there.", "The values leave out spin–orbit coupling."], "values": {"mean_charges_e": {"Ta": 1.45, "Ru": -0.6, "Sn": 0.56, "B": -0.24}, "charges_of_unlike_sites_e": {"Ru1": -0.48, "Ru2": -0.62}, "mean_basin_volumes_Å3": {"Ta": 13.4, "Ru": 15.5, "Sn": 14.4, "B": 7.2}}, "structure": {"cell": {"a": 9.397, "c": 3.015}, "sites": [["Ta", "4g", 0.1764, 0.6764, 0], ["Ru", "2c", 0, 0.5, 0.5], ["Ru", "8j", 0.0712, 0.2209, 0.5], ["Sn", "2a", 0, 0, 0], ["B", "4g", 0.378, 0.878, 0]], "relaxed_in": "r²SCAN", "starting_structure": "a calculated one from the Alexandria database"}, "ground_state": {"method": "r²SCAN", "program": "our DFT code", "energy_above_hull_meV_per_atom": 0, "magnetic_order": "none"}, "run_times": {"this_property": ["Our DFT code, r²SCAN single point with Bader charges (20 atoms, 324 k-points): 29 s on 16 vCPUs (AMD EPYC)."]}}